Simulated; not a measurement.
{"material": "amorphous SiO₂/largely crystalline HfO₂ with an oxide layer of 50% Ba and 50% In", "family": "dipole layers between amorphous silica and largely crystalline hafnia", "design": {"dopant": "In", "codopant": "Ba", "share": 50}, "added_cations_1e14_per_cm2": {"Ba": 3.63, "In": 3.63}, "method": "Learned potentials made this structure. NEP89 quenched the two films, and PET-MAD relaxed them, and then, with every mass set to 25 u, melted the middle of the stack at 5000 K, held it at 3200 K for 4.5 ps, cooled it to 1400 K in 9 ps and then to 100 K, and relaxed it. r²SCAN at 500 eV (PAW, Γ point, dipole correction) then relaxed it for up to 12 steps, towards 0.12 eV/Å. Atoms tagged 0 stayed where the potentials put them, and those tagged 2 moved as one body. The undoped stacks' and crystalline oxides' values were calculated beforehand in the DFT code, with the same PAW files. A threshold shift is the vacuum step of a blank, which is the same stack with a layer of HfO₂, less this stack's.", "check_against_measurements": "This method missed its check: for six elements, differences between mean shifts were 0.32 V off, where 0.25 was allowed and predicting no change gives 0.44. That supports a large change's direction, and not its size. The other quantities are unchecked. No measured shift was compared for Ba. No measured shift was compared for In.", "limits": "There is no silicon channel, gate metal or fixed charge, and the layer was put at the interface by hand. The potentials have no explicit long-range electrostatics. PET-MAD's energies favour large dipoles more than r²SCAN's do, so it probably exaggerates differences between layers. The slab's free faces can set its gap. The melt's height is fixed by an assumed volume for each oxide, which the added thickness mostly repeats.", "note": "This is one small glass. Its step scatters from glass to glass by 0.6 to 1.2 V, depending on the layer, so only the mean of many is a prediction. A state's shares are as the DFT code divides it among the atoms, and another division would give other shares.", "zero_of_the_shifts": "The blank only adds HfO₂ to HfO₂, which should shift nothing, yet its vacuum step lies 0.26 ± 0.05 V from that of the stack with no layer, for an unknown cause. So the zero of these shifts is unsure by about that much, and those from the blank were mostly more negative than the measured ones.", "threshold_shift_of_all_cells_V": {"mean": -0.942, "standard_error": 0.076, "cells": 127, "mean_from_the_stack_with_no_layer": -0.672}, "r2SCAN": {"vacuum_step_hafnia_less_silica_eV": -0.63, "slab_gap_eV": 3.696, "highest_filled_state_shares": {"Si": 0.0, "O": 0.95, "Hf": 0.04, "Ba": 0.0, "In": 0.0}, "lowest_empty_state_shares": {"Si": 0.04, "O": 0.57, "Hf": 0.06, "Ba": 0.02, "In": 0.31}, "threshold_shift_V": -0.879, "largest_force_left_eV_per_angstrom": 0.113, "dopants": {"Ba": {"effective_coordination_number": 6.48, "oxygen_bond_angstrom": 2.728, "share_of_its_oxygens_on_Si": 0.54, "share_of_its_oxygens_on_Hf": 0.64}, "In": {"effective_coordination_number": 4.79, "oxygen_bond_angstrom": 2.136, "share_of_its_oxygens_on_Si": 0.44, "share_of_its_oxygens_on_Hf": 0.75}}, "Si_O_Si_bridges": 41, "oxygens_on_one_Si": 14, "O_O_bonds": 0}, "structure_from_the_learned_potentials": {"cell_angstrom": [10.5, 10.5, 29.0], "elements": "Si O O O O O O Si O Si O O Si O Si Si O O O O O O O Si O Si Si Si O Si O O Si O Si O O O Si Si O O O O O O Si Si O O O O O O Si Si O O O O O Si Si O O O O Si O Si O Si O Hf Hf O Hf Hf Hf O O Hf Hf O O Hf Hf O Hf O O O O O O O Hf O Hf Hf O O O Hf O O O O O O Hf O O Hf O O O Hf O O O Hf O O O Hf O Hf O O O O O O O Hf Hf O Hf Hf O O O O Ba O O In In O In O O Ba Ba O Ba O O O O In", "tags": "000101010101000101100110101010011100000101101001111000110010110010111110122221212221221211212122211112212211221111111222222112211121212112212111111111111111111111", "positions_angstrom": [[4.192, 7.309, 6.202], [10.113, 2.678, 6.878], [5.676, 0.878, 5.08], [2.926, 4.619, 11.222], [7.445, 2.252, 6.585], [4.2, 6.53, 12.591], [2.158, 2.069, 6.356], [8.006, 8.775, 12.689], [2.629, 6.923, 5.974], [3.321, 1.279, 12.332], [1.363, 6.406, 8.302], [2.397, 7.152, 10.706], [7.486, 5.762, 8.536], [6.693, 7.176, 8.423], [5.198, 10.013, 5.899], [8.11, 0.341, 9.656], [8.448, 8.192, 6.335], [7.86, 5.517, 10.109], [6.489, 9.266, 12.322], [10.499, 6.681, 5.935], [5.989, 3.708, 5.212], [0.714, 9.58, 11.964], [0.544, 8.698, 9.55], [3.377, 1.341, 7.152], [0.642, 9.379, 15.008], [1.363, 6.176, 6.674], [9.614, 2.63, 14.748], [5.959, 2.256, 5.962], [4.355, 0.163, 11.692], [1.162, 3.162, 7.038], [6.44, 9.789, 6.92], [6.644, 5.069, 17.491], [1.066, 7.148, 9.731], [0.685, 0.936, 9.879], [8.837, 1.728, 7.182], [5.156, 6.067, 5.842], [8.263, 9.516, 8.738], [6.666, 4.734, 7.582], [5.213, 7.354, 9.04], [8.862, 6.323, 11.128], [4.788, 8.552, 5.296], [4.051, 2.347, 13.325], [4.752, 6.124, 9.958], [4.737, 2.256, 7.062], [6.613, 0.456, 10.272], [1.644, 3.34, 8.593], [6.424, 5.077, 5.988], [5.647, 9.879, 11.055], [10.053, 2.12, 13.243], [2.236, 0.59, 13.298], [8.825, 5.566, 12.583], [8.926, 6.031, 7.853], [8.643, 1.626, 8.79], [3.774, 10.405, 6.568], [3.832, 3.02, 14.812], [9.046, 6.336, 14.08], [4.245, 7.67, 7.799], [7.83, 5.786, 5.487], [5.219, 8.692, 10.031], [1.404, 4.589, 6.351], [8.034, 2.715, 14.926], [0.2, 9.998, 10.508], [8.938, 6.659, 6.342], [8.978, 0.225, 6.57], [0.035, 3.887, 15.07], [2.813, 1.052, 8.649], [10.402, 6.28, 10.548], [1.918, 1.959, 9.596], [2.588, 2.084, 11.08], [3.598, 6.011, 11.129], [8.49, 7.88, 11.388], [8.029, 9.513, 7.128], [10.315, 6.848, 17.135], [9.509, 1.511, 23.494], [4.261, 9.344, 22.393], [0.762, 7.906, 23.917], [6.01, 1.509, 23.494], [4.512, 0.873, 17.43], [9.509, 6.76, 23.493], [3.632, 5.247, 18.404], [2.511, 8.228, 22.1], [7.759, 9.347, 22.396], [2.511, 6.757, 23.49], [0.069, 1.71, 19.023], [0.757, 5.465, 23.859], [0.76, 4.094, 22.391], [8.303, 6.336, 17.325], [7.755, 5.467, 23.866], [2.552, 10.05, 19.554], [8.532, 2.983, 17.561], [7.761, 2.66, 23.92], [10.22, 1.311, 15.583], [6.01, 2.98, 22.104], [5.317, 7.013, 19.147], [7.761, 7.909, 23.92], [4.26, 7.906, 23.919], [7.759, 4.097, 22.394], [1.545, 3.725, 17.501], [6.838, 3.156, 16.499], [6.132, 8.894, 19.204], [7.839, 9.338, 20.237], [2.51, 2.977, 22.099], [4.258, 2.656, 23.918], [3.895, 7.268, 17.5], [7.755, 0.218, 23.868], [9.498, 0.258, 21.909], [7.412, 8.054, 17.776], [7.284, 3.931, 20.168], [0.763, 2.656, 23.918], [2.506, 0.253, 21.908], [2.583, 3.61, 19.247], [8.075, 7.682, 13.919], [4.419, 3.737, 20.335], [6.208, 2.046, 20.079], [6.064, 1.264, 16.268], [4.683, 9.27, 17.567], [3.384, 2.003, 15.996], [0.761, 9.344, 22.392], [9.509, 8.232, 22.105], [6.005, 0.257, 21.908], [0.757, 0.215, 23.861], [4.26, 4.095, 22.391], [2.507, 5.503, 21.907], [2.201, 10.489, 17.483], [2.352, 7.044, 16.136], [6.01, 6.758, 23.493], [6.004, 5.506, 21.907], [5.609, 5.021, 19.221], [0.718, 9.568, 20.288], [9.788, 9.738, 17.893], [4.261, 0.215, 23.864], [8.14, 1.63, 19.978], [6.011, 8.231, 22.105], [4.267, 9.379, 20.284], [9.498, 5.507, 21.907], [9.247, 3.374, 19.323], [9.488, 0.056, 19.655], [9.51, 2.982, 22.105], [2.51, 1.508, 23.491], [0.213, 0.212, 13.635], [4.26, 5.464, 23.863], [0.16, 6.479, 14.163], [5.586, 2.858, 18.276], [0.842, 4.076, 20.187], [2.384, 8.224, 13.506], [9.153, 10.451, 10.81], [2.86, 4.363, 14.643], [1.086, 1.712, 17.1], [4.594, 5.686, 14.454], [5.949, 0.428, 18.921], [0.92, 8.679, 16.936], [5.003, 7.013, 15.862], [5.273, 3.793, 15.143], [0.908, 4.237, 12.483], [7.972, 10.014, 15.976], [3.196, 1.607, 19.077], [0.449, 6.756, 19.898], [9.078, 5.357, 18.876], [8.805, 9.99, 13.377], [8.37, 5.682, 15.394], [2.327, 8.19, 18.611], [1.051, 5.389, 16.028]]}, "structure_after_r2SCAN": {"cell_angstrom": [10.5, 10.5, 29.0], "elements": "Si O O O O O O Si O Si O O Si O Si Si O O O O O O O Si O Si Si Si O Si O O Si O Si O O O Si Si O O O O O O Si Si O O O O O O Si Si O O O O O Si Si O O O O Si O Si O Si O Hf Hf O Hf Hf Hf O O Hf Hf O O Hf Hf O Hf O O O O O O O Hf O Hf Hf O O O Hf O O O O O O Hf O O Hf O O O Hf O O O Hf O O O Hf O Hf O O O O O O O Hf Hf O Hf Hf O O O O Ba O O In In O In O O Ba Ba O Ba O O O O In", "tags": "000101010101000101100110101010011100000101101001111000110010110010111110122221212221221211212122211112212211221111111222222112211121212112212111111111111111111111", "positions_angstrom": [[4.192, 7.309, 6.202], [10.113, 2.678, 6.878], [5.676, 0.878, 5.08], [2.88, 4.609, 11.072], [7.445, 2.252, 6.585], [4.178, 6.515, 12.474], [2.158, 2.069, 6.356], [7.957, 8.735, 12.616], [2.629, 6.923, 5.974], [3.29, 1.282, 12.27], [1.363, 6.406, 8.302], [2.377, 7.168, 10.656], [7.486, 5.762, 8.536], [6.693, 7.176, 8.423], [5.198, 10.013, 5.899], [8.106, 0.344, 9.653], [8.448, 8.192, 6.335], [7.838, 5.468, 10.087], [6.432, 9.233, 12.295], [10.499, 6.681, 5.935], [5.989, 3.708, 5.212], [0.773, 9.585, 11.834], [0.51, 8.695, 9.45], [3.377, 1.341, 7.152], [0.622, 9.354, 14.8], [1.363, 6.176, 6.674], [9.555, 2.612, 14.536], [5.959, 2.256, 5.962], [4.321, 0.159, 11.638], [1.162, 3.162, 7.038], [6.44, 9.789, 6.92], [6.586, 5.11, 17.273], [1.042, 7.165, 9.702], [0.644, 0.927, 9.745], [8.837, 1.728, 7.182], [5.156, 6.067, 5.842], [8.263, 9.516, 8.738], [6.666, 4.734, 7.582], [5.213, 7.354, 9.04], [8.833, 6.315, 11.068], [4.788, 8.552, 5.296], [4.044, 2.381, 13.19], [4.743, 6.1, 9.902], [4.737, 2.256, 7.062], [6.609, 0.45, 10.265], [1.644, 3.34, 8.593], [6.424, 5.077, 5.988], [5.624, 9.879, 11.026], [10.028, 2.109, 13.04], [2.227, 0.599, 13.257], [8.78, 5.533, 12.493], [8.926, 6.031, 7.853], [8.643, 1.626, 8.79], [3.774, 10.405, 6.568], [3.783, 3.072, 14.653], [9.012, 6.295, 13.973], [4.245, 7.67, 7.799], [7.83, 5.786, 5.487], [5.194, 8.694, 10.009], [1.404, 4.589, 6.351], [7.973, 2.693, 14.682], [0.195, 9.997, 10.406], [8.938, 6.659, 6.342], [8.978, 0.225, 6.57], [-0.018, 3.855, 14.902], [2.813, 1.052, 8.649], [10.372, 6.3, 10.5], [1.885, 1.957, 9.56], [2.512, 2.066, 11.047], [3.562, 5.997, 11.04], [8.425, 7.865, 11.301], [8.029, 9.513, 7.128], [10.253, 6.869, 16.908], [9.451, 1.546, 23.218], [4.203, 9.38, 22.117], [0.704, 7.941, 23.642], [5.952, 1.545, 23.219], [4.473, 0.907, 17.199], [9.451, 6.796, 23.217], [3.584, 5.274, 18.157], [2.453, 8.263, 21.825], [7.701, 9.383, 22.121], [2.452, 6.793, 23.214], [0.037, 1.739, 18.781], [0.699, 5.5, 23.584], [0.702, 4.129, 22.116], [8.25, 6.362, 17.13], [7.697, 5.502, 23.591], [2.488, 10.088, 19.294], [8.507, 3.029, 17.324], [7.703, 2.695, 23.644], [10.146, 1.287, 15.376], [5.952, 3.015, 21.829], [5.253, 7.047, 18.931], [7.703, 7.944, 23.645], [4.201, 7.941, 23.643], [7.7, 4.132, 22.119], [1.497, 3.762, 17.278], [6.813, 3.202, 16.267], [6.076, 8.927, 18.983], [7.791, 9.372, 19.982], [2.452, 3.013, 21.824], [4.2, 2.692, 23.643], [3.843, 7.302, 17.294], [7.697, 0.253, 23.593], [9.44, 0.294, 21.634], [7.342, 8.072, 17.561], [7.242, 3.964, 19.92], [0.704, 2.691, 23.642], [2.447, 0.289, 21.632], [2.535, 3.638, 19.003], [8.048, 7.647, 13.838], [4.371, 3.757, 20.074], [6.163, 2.078, 19.82], [5.996, 1.319, 16.017], [4.619, 9.314, 17.329], [3.314, 2.048, 15.814], [0.702, 9.379, 22.116], [9.451, 8.267, 21.829], [5.947, 0.292, 21.633], [0.699, 0.25, 23.586], [4.202, 4.13, 22.116], [2.448, 5.538, 21.632], [2.123, 10.509, 17.24], [2.323, 7.042, 15.922], [5.952, 6.793, 23.218], [5.946, 5.542, 21.631], [5.563, 5.061, 18.998], [0.658, 9.597, 20.018], [9.707, 9.772, 17.645], [4.202, 0.25, 23.589], [8.093, 1.666, 19.71], [5.953, 8.266, 21.83], [4.204, 9.418, 20.02], [9.44, 5.542, 21.632], [9.213, 3.406, 19.094], [9.433, 0.094, 19.402], [9.452, 3.017, 21.829], [2.452, 1.544, 23.216], [0.171, 0.202, 13.477], [4.202, 5.499, 23.588], [0.12, 6.453, 14.029], [5.555, 2.883, 18.032], [0.777, 4.106, 19.926], [2.523, 8.344, 13.415], [9.168, 10.457, 10.784], [2.801, 4.396, 14.475], [1.037, 1.748, 16.864], [4.541, 5.723, 14.343], [5.924, 0.452, 18.665], [0.844, 8.7, 16.727], [4.973, 7.138, 15.65], [5.218, 3.845, 14.984], [0.877, 4.243, 12.365], [7.855, 10.042, 15.798], [3.151, 1.639, 18.832], [0.409, 6.776, 19.656], [9.012, 5.398, 18.679], [8.767, 9.96, 13.256], [8.312, 5.592, 15.24], [2.268, 8.212, 18.366], [1.016, 5.397, 15.824]]}, "run_times": ["melt and quench of 2 cells with the learned potential PET-MAD, 64 runs (162 atoms): 2,210 to 11,181 s each on 4 vCPUs (AMD EPYC, Intel Xeon).", "r²SCAN relaxation, 127 runs (162 atoms): 112 to 1,257 s each on 16 vCPUs (AMD EPYC, Intel Xeon).", "HSE06 single point, 4 runs (162 atoms): 539 to 985 s each on 16 vCPUs (AMD EPYC, Intel Xeon)."]}